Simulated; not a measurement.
{"material": "PtSSe (Se–Pt–S from the bottom) on ZrS₂, parallel", "series": ["One layer on ZrS₂, parallel, on a common lattice: the upper layer changes", "PtSSe (Se–Pt–S from the bottom) on one layer, parallel, on a common lattice: the lower layer changes"], "method": "Plane-wave PAW DFT in VASP, with static nuclei and a dipole correction, for a free-standing stack. It's relaxed in r²SCAN+rVV10 at 400 eV and 12×12 k-points, and again in each of rev-vdW-DF2, optB86b-vdW and LDA, on that method's own lattice. The layers are strained to one lattice, at which their tensions cancel, so there is no moiré. HSE06-D3(BJ) gives single points on the r²SCAN+rVV10 structures, at 350 eV and 9×9 k-points. Levels are generalised Kohn–Sham ones, on the mesh and the lines of symmetry, or for HSE06 on its mesh and at the main method's edges and valleys. Spin–orbit coupling is left out unless it's named, and starts with spin were tried in r²SCAN+rVV10. Each layer's type of structure is assumed, and it may never have been made in that form. The whole upper layer is shifted along the cell's long diagonal, and at each shift only its mean place in the plane is held. Each stacking keeps its symmetry, which in the hollows is threefold. Barriers and stresses are read from a Fourier series through those energies and slopes. Real bilayers switch by moving their walls, so the barrier gives no coercive field. The FFT grids are set by hand, so that compared runs share them, and VASP warns wherever one is under its accurate size.", "definitions": "In the eclipsed stacking the facing anions lie over each other, and the hollow ones are a third and two thirds of the cell's long diagonal from it. A stacking's letters are its planes' sites from the bottom, with capitals for the anions and a space between layers. Two layers are parallel if the sites run the same way from the first plane of each to its second. The binding energy is against the layers alone on the same lattice, per area of one interface, and a spacing is between the facing planes of atoms. The potential's step is the electrostatic potential in the vacuum above less that below, and so is positive where the dipole points up. An electron's vacuum level is that much higher below than above. The polarisation is the dipole per area, which is ε₀ times the step. The moved electrons are those that cross the middle of a gap as the layers are put together.", "known_errors": ["Against measurements, r²SCAN+rVV10's mean absolute error, as a share of their mean, is 16% for the steps of BN's and four dichalcogenides' parallel stacks of 2 to 6 layers (chiefly Wang et al., arXiv:2108.07659, and Cao et al., arXiv:2407.20303; 14 values, mostly too low; 18% in changes between like cases, with 13 of 16 the right way; mark met); 2.8% for a BN bilayer's steps up to 1.7 GPa (arXiv:2609.30491; 5 values, mostly too high; 13% in changes between like cases, with 10 of 10 the right way; mark met); 6% for the splittings at K between the layers of WSe₂ (2 values; 36% in changes between like cases, with 1 of 1 the right way; mark met); 7% for bilayers' shear modes (10 values, mostly too low; 29% in changes between like cases, with 4 of 4 the right way; mark met); 6% for their breathing modes (7 values, mostly too low; 48% in changes between like cases, with 5 of 5 the right way; mark met); 51% for a shear wall's width in WS₂ (Weston et al., arXiv:1911.12664, who don't define it; 1 value, too high; mark missed); 0.3% for hexagonal layers' lattice constants, against their bulk crystals' (11 values, mostly too high; 2.2% in changes between like cases, with 53 of 53 the right way; mark met); 1.6% for the distances between layers' middles, against their bulk crystals' (13 values, mostly too high; 3.4% in changes between like cases, with 67 of 67 the right way; mark met). The marks are our own, and were set beforehand.", "Barriers and binding energies weren't checked against measurements. In an early sample of these bilayers, the bridge's energy differs from the RPA's by 6% (40 cases, and 30% at worst) in r²SCAN+rVV10, and by 77% (40 cases, mostly above, and 124% at worst) in HSE06-D3(BJ). Neither the RPA nor HSE06-D3(BJ) has its own spacings, on which that energy depends steeply.", "The LDA has no long-range dispersion. Its binding energies in an early sample of bilayers differ from r²SCAN+rVV10's by 34% (144 cases, mostly below, and 50% at worst).", "In an early sample, Quantum ESPRESSO differs from VASP by 7% (47 cases, mostly below, and at worst −9.9 against +1.9 mV) in the step, and 11% (56 cases, mostly below, and 18% at worst) in the bridge's energy. Each such percentage is the sum of the differences' sizes over the sum of the values'. A later case can differ by more than the sample's worst.", "A Janus layer's own step differs between the codes through Quantum ESPRESSO's potentials, which were made for PBE. In one MoSSe layer its step is 11% under VASP's with PseudoDojo's and 5% over with SG15's, while harder potentials move VASP's by under 2%.", "Band edges and gaps weren't checked against measurements. These methods' gaps, HSE06's included, are usually under a free layer's quasiparticle gap."], "layers_from_the_bottom": [{"layer": "ZrS₂", "structure": "octahedral (T)", "r²SCAN+rVV10": {"own_lattice_constant_A": 3.677, "strain_percent": -1.01, "size_of_its_own_step_V": 0.0}}, {"layer": "PtSSe (Se–Pt–S from the bottom)", "structure": "octahedral (T)", "r²SCAN+rVV10": {"own_lattice_constant_A": 3.607, "strain_percent": 0.92, "size_of_its_own_step_V": 0.736}}], "symmetry": "The two hollow stackings aren't related by symmetry, so they can differ in energy, and their dipoles needn't be opposite.", "lattice_constant_A": {"r²SCAN+rVV10": 3.64, "rev-vdW-DF2": 3.643, "optB86b-vdW": 3.639, "LDA": 3.601}, "binding_energy_in_the_lower_hollow_meV_per_A2": {"r²SCAN+rVV10": 18.45, "LDA": 14.77}, "stackings": {"first hollow": {"sites": "AbC AbC", "spacing_A": {"r²SCAN+rVV10": 3.012, "rev-vdW-DF2": 2.892, "optB86b-vdW": 2.9, "LDA": 2.713}, "potential's_step_mV": {"r²SCAN+rVV10": -683.6, "rev-vdW-DF2": -640.3, "optB86b-vdW": -635.1, "LDA": -591.5, "HSE06-D3(BJ)": -777.0}, "upward_force_left_on_the_upper_layer_eV_per_A_per_cell": {"HSE06-D3(BJ)": -0.13}, "electrons_moved_up_1e12_per_cm2": {"r²SCAN+rVV10": [-1.28]}, "shear_mode_of_rigid_layers_per_cm": {"r²SCAN+rVV10": 19.5, "rev-vdW-DF2": 21.2, "optB86b-vdW": 21.0, "LDA": 24.7}, "breathing_mode_of_rigid_layers_per_cm": {"r²SCAN+rVV10": 32.9, "rev-vdW-DF2": 34.6, "optB86b-vdW": 34.3, "LDA": 39.0}, "gap_eV": {"r²SCAN+rVV10": 0.621, "LDA": 0.3, "HSE06": 1.015}, "valence_and_conduction_edges_against_the_vacuum_above_eV": {"r²SCAN+rVV10": [-6.658, -6.036], "LDA": [-6.488, -6.187], "HSE06": [-6.956, -5.941]}, "their_places": {"r²SCAN+rVV10": ["0.41 of the way from Γ to K, with 3% and 97% on the layers from the bottom", "M, with 99% and 1% on the layers from the bottom"], "rev-vdW-DF2 with spin–orbit coupling": ["0.41 of the way from Γ to K, with 2% and 98% on the layers from the bottom", "M, with 98% and 2% on the layers from the bottom"], "HSE06": ["0.41 of the way from Γ to K, with 4% and 96% on the layers from the bottom", "M, with 99% and 1% on the layers from the bottom"]}}, "second hollow": {"sites": "AbC BcA", "energy_over_the_first_hollow_meV_per_cell": {"r²SCAN+rVV10": 16.35, "optB86b-vdW": 24.85, "LDA": 38.36, "HSE06-D3(BJ)": 33.63}, "spacing_A": {"r²SCAN+rVV10": 3.148, "rev-vdW-DF2": 3.067, "optB86b-vdW": 3.07, "LDA": 2.936}, "potential's_step_mV": {"r²SCAN+rVV10": -657.8, "rev-vdW-DF2": -609.1, "optB86b-vdW": -609.7, "LDA": -533.9, "HSE06-D3(BJ)": -734.6}, "upward_force_left_on_the_upper_layer_eV_per_A_per_cell": {"HSE06-D3(BJ)": -0.122}, "electrons_moved_up_1e12_per_cm2": {"r²SCAN+rVV10": [-2.13]}, "shear_mode_of_rigid_layers_per_cm": {"r²SCAN+rVV10": 14.1, "rev-vdW-DF2": 13.5, "optB86b-vdW": 13.6, "LDA": 13.4}, "breathing_mode_of_rigid_layers_per_cm": {"r²SCAN+rVV10": 32.8, "rev-vdW-DF2": 33.2, "optB86b-vdW": 33.1, "LDA": 34.9}, "gap_eV": {"r²SCAN+rVV10": 0.66, "rev-vdW-DF2": 0.433, "optB86b-vdW": 0.427, "LDA": 0.398, "HSE06": 1.077}, "valence_and_conduction_edges_against_the_vacuum_above_eV": {"r²SCAN+rVV10": [-6.662, -6.002], "rev-vdW-DF2": [-6.56, -6.127], "optB86b-vdW": [-6.519, -6.091], "LDA": [-6.506, -6.109], "HSE06": [-6.966, -5.889]}, "their_places": {"r²SCAN+rVV10": ["0.41 of the way from Γ to K, with 1% and 99% on the layers from the bottom", "M, with 99% and 1% on the layers from the bottom"], "rev-vdW-DF2 with spin–orbit coupling": ["0.41 of the way from Γ to K, with 1% and 99% on the layers from the bottom", "M, with 99% and 1% on the layers from the bottom"], "HSE06": ["0.41 of the way from Γ to K, with 2% and 98% on the layers from the bottom", "M, with 99% and 1% on the layers from the bottom"]}}, "bridge": {"sites": "midway between the hollows", "energy_over_the_first_hollow_meV_per_cell": {"r²SCAN+rVV10": 23.89, "LDA": 39.31, "HSE06-D3(BJ)": 44.23}, "spacing_A": {"r²SCAN+rVV10": 3.191, "LDA": 2.947}, "potential's_step_mV": {"r²SCAN+rVV10": -649.7, "LDA": -520.4, "HSE06-D3(BJ)": -735.1}, "upward_force_left_on_the_upper_layer_eV_per_A_per_cell": {"HSE06-D3(BJ)": -0.12}}, "eclipsed": {"sites": "AbC CaB", "energy_over_the_first_hollow_meV_per_cell": {"r²SCAN+rVV10": 82.21, "optB86b-vdW": 89.34, "LDA": 93.74, "HSE06-D3(BJ)": 144.65}, "spacing_A": {"r²SCAN+rVV10": 3.68, "rev-vdW-DF2": 3.573, "optB86b-vdW": 3.573, "LDA": 3.471}, "potential's_step_mV": {"r²SCAN+rVV10": -591.3, "rev-vdW-DF2": -530.0, "optB86b-vdW": -532.3, "LDA": -435.3, "HSE06-D3(BJ)": -675.0}, "upward_force_left_on_the_upper_layer_eV_per_A_per_cell": {"HSE06-D3(BJ)": -0.103}}}, "sliding_between_the_hollows": {"change_in_the_step_from_the_first_to_the_second_mV": {"r²SCAN+rVV10": 25.9, "rev-vdW-DF2": 31.3, "optB86b-vdW": 25.3, "LDA": 57.6, "HSE06-D3(BJ)": 42.4}, "half_the_change_in_polarisation_pC_per_m": {"r²SCAN+rVV10": 0.115, "rev-vdW-DF2": 0.138, "optB86b-vdW": 0.112, "LDA": 0.255, "HSE06-D3(BJ)": 0.188}, "methods_agree_on_that_change's_sign": "yes", "methods_agree_on_the_lower_hollow": "yes", "barrier_from_the_lower_hollow_meV_per_cell": {"r²SCAN+rVV10": 24.58, "LDA": 42.72}, "barrier_from_the_lower_hollow_meV_per_A2": {"r²SCAN+rVV10": 2.142, "LDA": 3.803}, "barrier_from_the_higher_hollow_meV_per_cell": {"r²SCAN+rVV10": 8.23, "LDA": 4.36}, "largest_shear_stress_out_of_the_lower_hollow_MPa": {"r²SCAN+rVV10": 465.0, "optB86b-vdW": 561.0, "LDA": 774.0}}, "r²SCAN+rVV10_along_the_long_diagonal": {"shift_from_the_eclipsed_stacking_A": [0.0, 1.051, 2.101, 2.627, 3.152, 3.677, 4.203, 5.253], "energy_meV_per_cell": [82.21, 53.51, 0.0, 12.28, 23.89, 22.0, 16.35, 55.2], "spacing_A": [3.68, 3.417, 3.012, 3.104, 3.191, 3.186, 3.148, 3.435], "potential's_step_mV": [-591.3, -607.8, -683.6, -663.0, -649.7, -652.7, -657.8, -612.5]}, "r²SCAN+rVV10_structure_in_the_first_hollow": {"cell_A": [[3.152, -1.8198, 0.0], [3.152, 1.8198, 0.0], [0.0, 0.0, 23.0]], "fractional_positions": {"S": "0.0000 0.0000 0.3158; 0.6667 0.6667 0.4428; 0.6667 0.6667 0.6842", "Zr": "0.3333 0.3333 0.3792", "Se": "0.0000 0.0000 0.5738", "Pt": "0.3333 0.3333 0.6315"}}, "run_times": ["r²SCAN+rVV10 relaxation in VASP, 15 runs (3 to 6 atoms): 56 to 411 s each on 8 vCPUs (AMD EPYC, Intel Xeon).", "r²SCAN+rVV10 relaxation in VASP, 6 runs (6 atoms): 324 to 605 s each on 16 vCPUs (AMD EPYC, Intel Xeon).", "r²SCAN+rVV10 single point and bands in VASP, 2 runs (6 atoms): 135 to 164 s each on 16 vCPUs (AMD EPYC, Intel Xeon).", "r²SCAN+rVV10 single points in VASP, 2 runs (6 atoms): 459 to 672 s each on 8 vCPUs (AMD EPYC, Intel Xeon).", "rev-vdW-DF2 relaxation in VASP, 18 runs (3 to 6 atoms): 25 to 632 s each on 8 vCPUs (AMD EPYC, Intel Xeon).", "rev-vdW-DF2 single point and bands in VASP, 2 runs (6 atoms): 122 to 165 s each on 8 vCPUs (AMD EPYC).", "rev-vdW-DF2 single point and bands with spin–orbit coupling in VASP, 2 runs (6 atoms): 348 to 567 s each on 16 vCPUs (AMD EPYC).", "rev-vdW-DF2 single points in VASP, 2 runs (6 atoms): 238 to 433 s each on 8 vCPUs (AMD EPYC).", "optB86b-vdW relaxation in VASP, 18 runs (3 to 6 atoms): 36 to 578 s each on 8 vCPUs (AMD EPYC, Intel Xeon).", "optB86b-vdW single point and bands in VASP, 2 runs (6 atoms): 117 to 140 s each on 8 vCPUs (AMD EPYC).", "optB86b-vdW single points in VASP, 2 runs (6 atoms): 246 to 293 s each on 8 vCPUs (AMD EPYC).", "LDA relaxation in VASP, 18 runs (3 to 6 atoms): 21 to 691 s each on 8 vCPUs (AMD EPYC, Intel Xeon).", "LDA single point and bands in VASP, 2 runs (6 atoms): 72 to 97 s each on 8 vCPUs (AMD EPYC, Intel Xeon).", "LDA single points in VASP, 2 runs (6 atoms): 232 to 321 s each on 8 vCPUs (AMD EPYC).", "HSE06-D3(BJ) single point in VASP, 4 runs (6 atoms): 719 to 3,998 s each on 32 vCPUs (AMD EPYC, Intel Xeon).", "r²SCAN+rVV10 single points with spin in VASP, 2 runs (6 atoms): 583 to 648 s each on 8 vCPUs (AMD EPYC).", "r²SCAN+rVV10 single points of the layers, together and alone, in VASP, 2 runs (6 atoms): 230 to 231 s each on 8 vCPUs (AMD EPYC, Intel Xeon)."]}